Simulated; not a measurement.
{"formula": "Zn4TeSe3", "space_group": "P-43m", "property": "barrier to an atom's migration", "of": {"atom": "Se", "mechanism": "interstitial", "path": "the easiest that leads in all three directions"}, "method": {"name": "r²SCAN+rVV10 in a supercell, on paths from nudged elastic bands in the learned potential PET-MAD", "program": "The DFT code, with UPET 0.3.1 and ASE 3.30 for the paths", "known_error": "For insulators' own interstitials we have compared only four barriers with measurements, and plain r²SCAN was 0.2 to 0.4 eV too low for F in three fluorites, and 0.06 for Ag in AgBr."}, "notes": ["The barrier is the least energy, above the lowest form of one isolated interstitial, at which the hops that were found join into one network in three directions. The energy to make the interstitial, its binding to other defects, and zero-point motion are left out.", "The supercell has 64 atoms and repeats every 11.5 Å, with the crystal's lattice held. The supercell is neutral, but its interstitial may pass charge to the crystal's bands, and a real one may be charged.", "The potential's own values, the hops' lengths and the size corrections come from structures that the learned potential PET-MAD relaxed and DFT didn't. The potential was trained on r²SCAN.", "Each energy has its own size correction, for the strain between the defect and its periodic copies, which the potential finds in a cell of 256 atoms.", "For such a defect a potential can be much farther from DFT than for a simple ion in a salt.", "Fixed settings of the search for hops, unless a run says otherwise: BFGS relaxes the defect's forms to 0.015 eV/Å or for 150 steps, whichever comes first. A band starts with 5 to 9 images between its ends, and has springs of 1 eV/Å² and the improved tangent. FIRE moves it to 0.3 eV/Å or for 25 steps, and then, with its top image climbing and looser limits for the others, to 0.04 eV/Å or for 80 steps. A band that passes a resting place is split there. A top image that hasn't settled is then moved on its own, by BFGS. A hop is given up if its ends relax to other places, if over 0.12 eV/Å is left on its top image, or if an atom jumps over 2.2 Å between images. In a larger cell BFGS relaxes each form and saddle to 0.01 eV/Å or for 110 steps, with a saddle kept from moving along its band. Any band still running 120 minutes into the search is stopped, and so is any relaxation at 180 minutes.", "Fixed settings of DFT's correction of a hop: it takes up to 10 quasi-Newton steps, which start from the potential's force constants and move no atom over 0.2 Å. They end once the next is predicted to change the energy by under 0.02 eV, or 0.06 after the last that is allowed, and that change is added. A saddle whose first forces reach 0.15 eV/Å (rms) is also tested by a step off it, if any step is left.", "The values leave out spin–orbit coupling.", "The remaining notes are on the crystal's structure and ground state.", "The gap in r²SCAN+rVV10 is typically 20 to 30% too narrow, by our tests.", "With spin–orbit coupling a gap in r²SCAN+rVV10 is usually too narrow, so it needn't be nearer the real one than the gap without."], "caution": "Some of these results are doubtful; see the notes after them.", "structure": {"cell": {"a": 5.754}, "sites": [["Zn", "4e", 0.2591, 0.2591, 0.2591], ["Te", "1a", 0, 0, 0], ["Se", "3c", 0, 0.5, 0.5]], "relaxed_in": "r²SCAN+rVV10", "starting_structure": "an ordered model of a disordered alloy, made by putting other elements into a structure from the Materials Project or the Crystallography Open Database and relaxing it with the learned potential PET-OMat"}, "values": {"barrier_in_all_three_directions_eV": 0.74, "hops_calculated_in_DFT": [{"between": "form A and form A", "atoms_move_by_Å": [1.93, 1.22, 1.22], "saddle_above_the_lowest_form_eV": 0.74}, {"between": "form A and form A", "atoms_move_by_Å": [1.97, 1.22, 1.22], "saddle_above_the_lowest_form_eV": 0.74}], "neighbours_of_the_atom_that_moves_farthest": {"at_the_limiting_saddle": "1 Zn at 2.29 Å and 2 Se at 2.57 Å", "nearest_other_atom_there": "Zn at 2.97 Å", "nearest_Zn_there_had_they_not_moved": "1.56 Å"}, "size_correction_in_the_barrier_eV": 0.02, "by_the_learned_potential_alone": {"barrier_in_all_three_directions_eV": 0.61, "energies_along_the_limiting_hop_without_size_correction_eV": [0.01, 0.16, 0.46, 0.58, 0.49, 0.18, 0.01], "limiting_hop_bows_by_Å": 0.3}}, "ground_state": {"method": "r²SCAN+rVV10", "program": "dft", "energy_above_hull_meV_per_atom": 20, "magnetic_order": "none"}, "notes_on_the_results": {"notes": ["As the potential relaxes it, without DFT, the interstitial can rest in several forms. Form A is a pair of Se atoms 2.32 Å apart, in place of one on a site of Se. Form B, which is 0.40 eV higher, is a pair of Se atoms 2.40 Å apart, in place of one on a site of Se. Form C, which is 0.82 eV higher, is at (0.06, 0.15, 0.78), with 2 Zn at 2.30 to 2.67 Å and 1 Te at 2.53 Å (1 atom of Te has moved 1.1 Å).", "For the lowest interstitial and the other saddle, DFT's energy is that of a structure which the potential relaxed and DFT didn't, since DFT's forces on it were already small. The path also needs 1 other kind of hop, with a lower saddle, which this calculation left to the potential.", "The interstitial and the saddle were both started with a spin, and ended with none.", "On the potential's interstitial and saddle, r²SCAN+rVV10 found forces of 0.05 eV/Å (rms). Relaxing the saddle in r²SCAN+rVV10 moved atoms by up to 0.09 Å. That took 1 step for the saddle.", "The easiest path takes 0.74 eV, by a calculation that rests partly on structures which only the potential relaxed.", "In the supercell the potential has 0.58 eV for the saddle that limits its own easiest path, and on the same structures, with no atom moved, a second potential, PET-OMat, has 0.44 eV.", "The search follows a limited number of forms and hops, and can miss a lower path. Of 13 candidate hops, 6 were followed to a saddle, and 2 of those proved to be several hops in a row."]}, "run_times": {"this_property": ["The learned potential PET-MAD, relaxations and nudged elastic bands for an interstitial's hops (65 atoms, at least 6 paths, minima and saddles relaxed again with 257 atoms): 4.6 min on 16 vCPUs (Intel Xeon).", "The learned potential PET-MAD, finite-difference Hessian to precondition DFT's steps, 3 runs (65 atoms): 47 to 83 s each on 4 vCPUs, summing to 3.2 min.", "r²SCAN+rVV10 single point, 4 runs (65 atoms, 1 k-point, spin-polarised): 25 to 28 s each on 16 vCPUs (AMD EPYC), summing to 1.8 min.", "Together these used 1.9 vCPU-hours."]}}